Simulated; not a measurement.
{"material": "amorphous La₇₉Zr₂₁ oxide", "nominal_atomic_percent": {"La": 30.33, "O": 61.61, "Zr": 8.06}, "how_its_cells_were_made": "The learned potential PET-MAD-S 1.6 cooled 6 melts of about 99 atoms (starting temperature 3900 to 4400 K) at 86 to 260 K/ps, with its pressure corrected to DFT's, to 45% of their starting temperature, and then to 300 K in a few ps. VASP, in r²SCAN+rVV10 without spin, then relaxed each glass's atoms and volume at 0 K. Springs kept the hot anions from pairing. So fast a quench leaves more disorder than a real glass has, and the composition may really crystallise or unmix.", "cell": "Number 5 of 6. One cell's values scatter about the glass's.", "atoms_in_the_cell": {"La": 30, "O": 61, "Zr": 8}, "structure": {"method": "A learned potential's quench, last relaxed in r²SCAN+rVV10 by our DFT code.", "cubic_cell_side_angstrom": 11.621, "positions_angstrom": {"La": [[0.13, 8.47, 6.07], [11.58, 0.08, 4.05], [2.47, 8.04, 3.5], [6.62, 2.92, 1.12], [5.93, 4.44, 4.9], [4.34, 11.07, 2.26], [1.98, 3.75, 9.55], [3.54, 7.0, 7.39], [0.19, 5.64, 0.97], [3.88, 5.08, 1.82], [1.85, 4.56, 4.77], [9.79, 2.14, 1.57], [5.44, 10.47, 5.81], [4.77, 2.29, 7.62], [7.84, 6.97, 6.74], [3.77, 8.37, 11.53], [9.41, 8.45, 3.32], [0.36, 9.75, 0.86], [2.25, 11.01, 8.03], [5.91, 9.38, 9.24], [9.19, 8.28, 9.99], [5.92, 5.32, 9.44], [11.12, 5.51, 7.27], [7.4, 6.49, 1.1], [1.63, 2.21, 1.37], [9.52, 4.84, 3.88], [9.15, 10.85, 7.03], [7.66, 10.37, 0.84], [10.75, 0.71, 10.14], [9.43, 4.26, 10.2]], "O": [[3.15, 1.47, 9.25], [7.89, 9.04, 8.01], [0.14, 9.29, 3.55], [5.85, 1.76, 10.84], [7.7, 11.14, 5.36], [4.35, 6.28, 4.27], [0.4, 1.04, 8.26], [3.56, 0.48, 6.4], [5.08, 0.68, 4.16], [10.17, 3.52, 7.98], [8.93, 1.09, 8.29], [6.82, 2.2, 5.81], [2.63, 9.48, 1.64], [5.4, 3.7, 2.8], [9.35, 0.29, 3.16], [2.72, 3.12, 3.17], [5.32, 10.46, 0.04], [5.76, 5.94, 7.04], [1.78, 6.06, 2.66], [9.9, 7.14, 5.32], [9.8, 1.7, 5.83], [7.13, 3.01, 8.61], [7.17, 8.7, 2.43], [4.06, 4.2, 8.74], [6.8, 0.62, 2.12], [1.46, 6.08, 8.77], [1.24, 3.8, 7.29], [2.2, 4.28, 0.29], [10.76, 6.38, 10.5], [7.13, 8.16, 11.07], [8.7, 1.83, 11.08], [4.58, 7.3, 9.54], [3.48, 1.03, 0.66], [11.4, 9.77, 10.14], [8.62, 4.38, 0.76], [5.76, 0.14, 8.71], [6.74, 8.42, 5.3], [1.72, 6.84, 5.64], [8.16, 10.85, 10.17], [8.31, 4.62, 6.02], [11.31, 3.61, 2.34], [4.78, 7.33, 1.77], [4.39, 9.19, 7.37], [7.21, 6.13, 3.56], [11.5, 0.47, 0.91], [11.33, 10.71, 6.11], [3.88, 3.28, 5.64], [8.22, 6.05, 9.09], [1.65, 8.71, 7.97], [4.43, 9.31, 3.99], [10.68, 7.8, 8.09], [9.96, 6.53, 2.29], [5.79, 4.99, 0.2], [2.28, 0.37, 3.23], [8.18, 2.86, 3.28], [3.32, 10.33, 9.96], [9.7, 9.16, 0.99], [11.39, 2.94, 10.87], [1.2, 1.77, 5.26], [11.23, 4.28, 5.34], [1.44, 7.74, 11.41]], "Zr": [[0.67, 7.79, 9.51], [3.26, 1.57, 4.61], [5.79, 7.7, 3.7], [4.27, 0.43, 10.59], [7.39, 1.09, 9.66], [8.41, 2.82, 6.93], [11.59, 2.31, 6.75], [7.54, 1.05, 3.99]]}}, "density": {"method": "The volume that VASP's r²SCAN+rVV10 gave after the learned potential's quench.", "known_error": "It was 4% from the measured density (root mean square) in 45 oxide glasses and dense films.", "g_per_cm3": 6.21}, "thermal_conductivity": {"method": "Calculated by the harmonic theory of Allen and Feldman, in r²SCAN+rVV10 without spin, by our plane-wave PAW DFT code. That relaxed the cell's atoms again at its volume, to 0.003 eV/Å, and found its force constants by perturbation theory, at 500 eV and Γ. They were interpolated to 4×4×4 wavevectors, with the long-ranged forces of the Born charges. A mode's diffusivity sums its couplings to the others by the heat flux, and we gave that sum's delta function a Gaussian's standard deviation of 0.85 meV, which is four spacings of the lower half of the modes. The modes have Bose–Einstein statistics, and the structure is frozen at every temperature. Anharmonicity, the long free paths of sound waves, any electrons' heat and a film's interfaces are left out.", "known_error": "It usually reads low, and it failed its check on films. For about 55 bulk oxide glasses at room temperature, it gave a median 0.8 of the measured value, and 0.65 to 1.1 for eight in ten. About a quarter of those were measured as diffusivities, which we multiplied by our own heat capacities. For 19 oxide and nitride films the median was 0.8 too, but that range was 0.5 to 1.6, and it predicted the changes between one laboratory's films no better than assuming none. In–Zn and In–Ga–Zn oxides read 0.45 to 0.75, and no oxide of Hf or Zr could be checked. Other temperatures are nearly unchecked, and the cold values can be much lower still, as Si₃N₄'s was at 100 K.", "at_300_k_w_per_m_k": 0.768, "along_x_y_and_z_at_300_k_w_per_m_k": [0.772, 0.72, 0.811], "by_temperature_w_per_m_k": {"100 K": 0.442, "150 K": 0.582, "200 K": 0.672, "250 K": 0.73, "300 K": 0.768, "400 K": 0.812, "500 K": 0.835, "600 K": 0.848}}, "dielectric_response": {"method": "Perturbation theory in r²SCAN+rVV10 by our DFT code, on a shifted 2×2×2 mesh, with the ions' part from the harmonic modes at Γ. One soft mode can dominate that part in a cell.", "known_error": "These weren't themselves checked against measurements. In 356 oxide cells both constants were a median 2% above those of a method in VASP, whose static constant erred by about 25% against measured oxides. That one was 1.6 to 1.8 times too high for five of nine films with much La or Zr, and only 0.4 to 0.6 of the four highest measured constants, those of Nb₂O₅, SrTa₂O₆, LaLuO₃ and a bismuth borate.", "electronic_dielectric_constant": 4.43, "static_dielectric_constant": 29.0, "mean_born_charges_e": {"La": 4.13, "O": -2.68, "Zr": 4.93}}, "notes_on_the_results": {"remarks": ["1 of the 6 melts showed Bragg peaks at first, and ended amorphous only when cooled again, faster."]}, "run_times": ["r²SCAN+rVV10 relaxation, perturbation theory with a field and Allen–Feldman sums in our DFT code (99 atoms): 728 s on 16 vCPUs (AMD EPYC)."]}